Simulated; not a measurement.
{"formula": "Rh2S2IBr", "space_group": "Cm", "property": "spin–orbit splittings at the band edges", "method": {"name": "r²SCAN with spin–orbit coupling", "program": "dft", "known_error": "In our tests on 11 semiconductors with no atom heavier than tellurium, r²SCAN's split-off energies were typically 5% under the measured ones (in Carrier and Wei, arXiv:cond-mat/0403409), while its gaps are usually too narrow, and its spin splittings have had only one test against measurement (Sakano et al., arXiv:1205.3005)."}, "notes": ["The bands, and so the gap, were made self-consistent with spin–orbit coupling, with no atom moved.", "Coordinates of k are in the reciprocal axes of the conventional cell.", "The remaining notes are on the crystal's structure and ground state.", "With spin–orbit coupling a gap in r²SCAN+rVV10 is usually too narrow, so it needn't be nearer the real one than the gap without."], "caution": "Some of these results are doubtful; see the notes after them.", "structure": {"cell": {"a": 13.778, "b": 3.531, "c": 6.424, "beta": 119.65}, "sites": [["Rh", "2a", 0, 0, 0], ["Rh", "2a", 0.4955, 0, 0.4541], ["S", "2a", 0.5935, 0, 0.2535], ["S", "2a", 0.8975, 0, 0.1983], ["I", "2a", 0.134, 0, 0.7981], ["Br", "2a", 0.375, 0, 0.6707]], "relaxed_in": "r²SCAN+rVV10", "starting_structure": "a calculated one from the Open Quantum Materials Database"}, "values": {"r²SCAN_gap_without_the_coupling_eV": 0.84, "r²SCAN_gap_with_the_coupling_eV": 0.7, "valence_top_at": "near k = (0.99, 0.05, −0.5)", "conduction_bottom_at": "near k = (0.99, 0.01, −0.5)", "valence_spin_splitting_meV": 200, "valence_spin_splitting_coefficient_α_eV_Å": 1.4, "conduction_spin_splitting_meV": 6, "conduction_spin_splitting_coefficient_α_eV_Å": 0.17}, "ground_state": {"method": "r²SCAN+rVV10", "program": "dft", "energy_above_hull_meV_per_atom": 65, "magnetic_order": "none"}, "notes_on_the_results": {"notes": ["r²SCAN's gap with the coupling, 0.70 eV, is well under HSE06's with spin–orbit coupling, 1.38, which can make the spin splittings many times too large.", "Without the coupling, neither edge is a threefold level that lies clear of the other bands, so no split-off energy is given.", "Spins at the valence edge: the band's two branches lie 202 meV apart. The edge lies 0.093 Å⁻¹ from the zone-boundary point k = (1, 0, −0.5), where time reversal makes them meet, and 74 meV higher than the band there. Near that point they part by 2αk, with a linear coefficient α of 1.36 eV Å along [0 1 0] and next to nothing across it. The spins keep mostly to one axis, along [1 0 −2]. Their component along it makes up 100% of their squared length, with each direction of k weighted by its splitting squared. Rashba's pattern makes up 51% of the spins' squared length, with the same weights.", "Spins at the conduction edge: the band's two branches lie 6.3 meV apart. The edge lies 0.019 Å⁻¹ from the zone-boundary point k = (1, 0, −0.5), where time reversal makes them meet, and 1.5 meV lower than the band there. Near that point they part by 2αk, with a linear coefficient α of 0.17 eV Å along [0 1 0], 0.09 roughly along [0 0 1], and next to nothing at right angles to both. The spins circle round the point at right angles to k, in Rashba's pattern. Their component along any one axis makes up at most 78% of their squared length, with each direction of k weighted by its splitting squared. Rashba's pattern makes up 92% of the spins' squared length, with the same weights.", "The remaining notes are on the crystal's structure and ground state.", "In our tests on compounds of Rh, Ir, Pd, Pt or Au with oxygen or a halogen, so narrow a gap in r²SCAN+rVV10 was typically 45 to 65% narrower than HSE06's, which may itself be too wide."]}, "run_times": {"this_property": ["r²SCAN single point, 2 runs (6 atoms): 5 s (64 k-points) and 23 s (288 k-points) on 4 vCPUs (Intel Xeon).", "r²SCAN single point with band energies (6 atoms, 200 k-points, bands at 284 k-points): 9 s on 16 vCPUs (Intel Xeon).", "r²SCAN single point with band energies, 3 runs (6 atoms, 200 k-points): from 17 s (bands at 45 k-points) to 25 s (bands at 34 k-points) on 4 vCPUs (Intel Xeon), summing to 60 s.", "r²SCAN+SOC single point with band energies (6 atoms, 120 k-points, with a search for the band edges over many further k-points): 19 s on 16 vCPUs (Intel Xeon).", "Together these used 13 vCPU-minutes."]}}